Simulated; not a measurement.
{"formula": "C8H6N2O3", "space_group": "P2_1/c", "property": "relaxed structure and formation energy", "method": {"name": "r²SCAN+rVV10", "program": "dft", "known_error": "On molecular and organic crystals with hydrogen in our tests, none with a Hubbard U, it put 14 formation energies 0.1 eV per atom below their measured enthalpies, and made volumes 5% too small, on average. Its competing phases and elements may have used any of our builds. Put on one zero, their energies agreed within 0.13 meV per atom in nine of ten, but about one magnetic run in fifty ended in another state."}, "notes": ["The hull is built from a list of measured and predicted phases of these elements, in the same method. Most of those were relaxed by a learned potential and then loosely by DFT, which in a few left the potential's cell as it was.", "The formation energy leaves out zero-point energy, which matters with so much hydrogen, and in our tests those of compounds rich in N–H bonds lay 0.06 to 0.19 eV per atom below their measured enthalpies.", "The cohesive energy is relative to free atoms, and not to free molecules.", "An organic compound can lie far above the hull and still keep, since its bonds change only over high barriers.", "The groups are judged by their atoms' distances, and leave out bonds to metals.", "A label such as C1 counts that element's sites, in the structure's order.", "The formation energy is relative to graphite, H₂ molecules, O₂ molecules and N₂ molecules.", "Our list of phases has no other structure of this formula, so none was compared.", "In a crystal of molecules, the gap in r²SCAN+rVV10 was typically 35 to 45% narrower than by G₀W₀ in our tests."], "structure": {"cell": {"a": 7.073, "b": 7.105, "c": 13.698, "beta": 92.87}, "sites": [["C", "4e", 0.115, 0.2123, 0.4328], ["C", "4e", 0.1609, 0.0951, 0.8999], ["C", "4e", 0.2436, 0.1231, 0.0623], ["C", "4e", 0.2402, 0.5056, 0.4843], ["C", "4e", 0.3135, 0.0743, 0.1545], ["C", "4e", 0.3072, 0.6881, 0.4983], ["C", "4e", 0.3809, 0.6085, 0.6686], ["C", "4e", 0.3776, 0.7376, 0.5918], ["H", "4e", 0.0752, 0.6466, 0.2254], ["H", "4e", 0.1049, 0.106, 0.5729], ["H", "4e", 0.3111, 0.1717, 0.2153], ["H", "4e", 0.3032, 0.7114, 0.9386], ["H", "4e", 0.3937, 0.4986, 0.063], ["H", "4e", 0.4333, 0.6526, 0.7405], ["O", "4e", 0.0346, 0.0865, 0.3842], ["O", "4e", 0.1365, 0.633, 0.2918], ["O", "4e", 0.4481, 0.5857, 0.1113], ["N", "4e", 0.1097, 0.0502, 0.8114], ["N", "4e", 0.1707, 0.2013, 0.5295]], "relaxed_in": "r²SCAN+rVV10", "before_relaxation": {"source": "a measured one from the Crystallography Open Database", "space_group": "P2_1/c", "cell": {"a": 7.416, "b": 7.124, "c": 14.111, "beta": 95.21}, "sites": [["C", "4e", 0.0958, 0.221, 0.4338], ["C", "4e", 0.1537, 0.088, 0.9028], ["C", "4e", 0.2367, 0.1255, 0.0612], ["C", "4e", 0.2418, 0.5035, 0.4864], ["C", "4e", 0.3071, 0.0837, 0.1524], ["C", "4e", 0.3213, 0.6782, 0.5024], ["C", "4e", 0.3858, 0.5912, 0.6684], ["C", "4e", 0.3929, 0.7147, 0.5948], ["H", "4e", 0.117, 0.6652, 0.2427], ["H", "4e", 0.1331, 0.112, 0.5615], ["H", "4e", 0.3021, 0.1699, 0.2015], ["H", "4e", 0.3263, 0.734, 0.9539], ["H", "4e", 0.3846, 0.5176, 0.0992], ["H", "4e", 0.4338, 0.6245, 0.7292], ["O", "4e", 0.0104, 0.1019, 0.3845], ["O", "4e", 0.1534, 0.6382, 0.2976], ["O", "4e", 0.4722, 0.615, 0.1137], ["N", "4e", 0.1071, 0.0423, 0.8158], ["N", "4e", 0.1497, 0.2089, 0.5269]]}}, "values": {"formation_energy_eV_per_atom": -0.239, "energy_above_hull_meV_per_atom": 302, "cohesive_energy_eV_per_atom": 5.18, "band_gap_eV": 2.01, "gap_is_direct": false, "least_direct_gap_eV": 2.04, "density_g_per_cm3": 1.72, "volume_Å3_per_atom": 9.05, "magnetic_order": "none", "covalent_groups_of_non_metals_per_formula_unit": {"C8H6N2O3": 1}, "dimensions_of_bonding": 0, "is_polar": false, "nearest_neighbours_Å": {"H–O": 0.97, "H–N": 1.03, "C–H": 1.08, "C–O": 1.24, "C–N": 1.29, "C–C": 1.38}, "neighbours": {"C1": "1 O at 1.24 Å, 1 N at 1.36 Å and 1 C at 1.48 Å", "C2 and C3": "1 N at 1.29 to 1.41 Å and 2 C at 1.38 to 1.48 Å", "C4": "3 C (1 at 1.39, 1 at 1.41 and 1 at 1.45 Å)", "C5, C6 and C7": "1 H at 1.08 Å and 2 C at 1.38 to 1.40 Å (C–C–C 118 to 121°)", "C8": "1 O at 1.37 Å and 2 C at 1.40 Å", "H1": "1 O at 0.99 Å, facing 1 O at 1.71 Å (O–H···O 160°)", "H2": "1 N at 1.03 Å, facing 1 O at 1.80 Å (N–H···O 164°)", "H3, H4 and H6": "1 C at 1.08 Å", "H5": "1 O at 0.97 Å, facing 1 N at 2.16 Å (O–H···N 146°)", "O1": "1 C at 1.24 Å", "O2": "1 H at 0.99 Å and 1 N at 1.34 Å", "O3": "1 H at 0.97 Å and 1 C at 1.37 Å", "N1": "1 C at 1.29 Å and 1 O at 1.34 Å (C–N–O 113°)", "N2": "1 H at 1.03 Å and 2 C at 1.36 and 1.41 Å (C–N–C 110°)"}, "lowest_mixture_of_other_formulas": [{"formula": "NH4HCO3", "space_group": "Pccn", "share_of_atoms": 0.395, "formation_energy_eV_per_atom": -0.965, "structure_is_from": "the Materials Project"}, {"formula": "C", "share_of_atoms": 0.362}, {"formula": "NH4CH2O2N", "space_group": "Ibam", "share_of_atoms": 0.217, "formation_energy_eV_per_atom": -0.731, "structure_is_from": "the Materials Project"}, {"formula": "N2", "space_group": "P4_2/mnm", "share_of_atoms": 0.026, "formation_energy_eV_per_atom": -0.047, "structure_is_from": "the Materials Project"}], "energy_above_that_mixture_meV_per_atom": 302}, "measured": ["Measured at 294 K: a = 7.416 Å, b = 7.124 Å, c = 14.111 Å and β = 95.21° (Yu, Acta Crystallographica E, 2009; COD 2223424). The relaxed volume is 7.4% smaller. In the measured cell, the relaxed fractional coordinates put every atom but H within 0.28 Å of its measured place, and every H within 0.54 Å. A measured place of H is often rough, above all where it was found with X-rays, which hardly see H and put it too near the atom that it is bonded to."], "notes_on_the_results": {"notes": ["DFT reaches this structure both by itself and after a learned potential has taken the relaxation's first steps. No distortion of lower symmetry was looked for, except any that an order of spins or orbitals brings, so the crystal may be unstable against one.", "Its volume ends 7% smaller than in the measured structure from which it began. The calculation leaves out thermal and zero-point expansion.", "The strongest bonds, judged by their lengths, form separate C₈H₆O₃N₂ groups, and the shortest contact between those is H–O at 1.71 Å. Between atoms other than H it is O–O at 2.66 Å.", "No moments survive from a start with parallel spins.", "The band gap is indirect, from the zone-boundary point k = (0.5, 0.5, 0) to a point near k = (0, 0.33, 0). The least direct gap lies at a point near k = (0.17, 0.4, 0). Here k is in the reciprocal axes of the conventional cell."]}, "run_times": {"relaxation_and_ground_state": ["The learned potential PET-MAD, first guess at the structure, which DFT may not use (76 atoms): 62 s on 4 vCPUs (AMD EPYC).", "r²SCAN+rVV10 single point, 2 runs (76 atoms, spin-polarised): 33 s (12 k-points) and 40 s (18 k-points) on 16 vCPUs (Intel Xeon).", "r²SCAN+rVV10 relaxation, 5 runs (76 atoms): from 17 s (18 k-points, 2 steps) to 50 s (12 k-points, 16 steps) on 16 vCPUs (Intel Xeon), summing to 3.0 min.", "r²SCAN+rVV10 single point with band energies, 2 runs (76 atoms, 18 k-points): 39 s (bands at 67 k-points) and 46 s (bands at 49 k-points) on 16 vCPUs (Intel Xeon).", "Together these used 95 vCPU-minutes."]}}